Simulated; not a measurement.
{"formula": "Li2Pt(IO3)6", "space_group": "P3", "property": "point defect", "of": {"defect": "interstitial H"}, "method": {"name": "HSE06 supercell at one k-point, with the atoms held where r²SCAN left them after a search in PBEsol, and corrected for its size", "program": "VASP 6.6.1, with our DFT code for the band gap and the permittivities, and pydefect 0.10.1 for the correction"}, "notes": ["Charges from +1 to −3 were calculated, in a supercell of 81 atoms whose images lie 10.7 Å apart. There, at one mean-value k-point, away from Γ, VASP relaxed 18 defect structures with PBEsol, and then, with r²SCAN, the best at each charge that the defect held. A relaxation stops, often at its first step in the second functional, once it is predicted to gain under 4 meV more in the first or 8 meV in the second, and that gain is counted. One that runs out of steps may have up to 50 meV left. The size correction (after Kumagai and Oba) uses a static permittivity of 7.0 to 9.1 by axis.", "Only its likeliest places were calculated, so a lower one may have been missed. Only the nearest neighbours are listed, so longer bonds may be left out.", "The remaining notes are on the crystal's structure and ground state.", "In our tests on compounds of Rh, Ir, Pd, Pt or Au with oxygen or a halogen, the gap in r²SCAN was typically 30 to 50% narrower than HSE06's, which may itself be too wide."], "caution": "Some of these results are doubtful; see the notes after them.", "structure": {"cell": {"a": 9.285, "c": 5.289}, "sites": [["Li", "1a", 0, 0, 0], ["Li", "1b", "1/3", "2/3", 0.4549], ["Pt", "1c", "2/3", "1/3", 0.553], ["I", "3d", 0.0072, 0.3612, 0.9132], ["I", "3d", 0.3048, 0.3024, 0.4236], ["O", "3d", 0.057, 0.2149, 0.7768], ["O", "3d", 0.1135, 0.5337, 0.6994], ["O", "3d", 0.1717, 0.7229, 0.2343], ["O", "3d", 0.2189, 0.1233, 0.2195], ["O", "3d", 0.463, 0.2088, 0.7655], ["O", "3d", 0.5294, 0.3875, 0.3231]], "relaxed_in": "r²SCAN", "starting_structure": "a guess, made by putting other elements into another crystal's structure, and relaxing or resizing it with learned potentials"}, "values": {"host_band_gap_eV": 3.54, "stable_charges": [1, 0, -1], "further_charges_may_be_stable": true, "transition_levels": [{"charges": "+1/0", "above_valence_band_eV": 2.41, "below_conduction_band_eV": 1.13}, {"charges": "0/-1", "above_valence_band_eV": 2.59, "below_conduction_band_eV": 0.94}]}, "ground_state": {"method": "r²SCAN", "program": "our DFT code", "energy_above_hull_meV_per_atom": 0, "magnetic_order": "none"}, "notes_on_the_results": {"notes": ["VASP then ran HSE06 on five of the defect's structures and on the perfect cell, with the atoms held. Those are the states that were stable in r²SCAN or might become so, and the hybrid hasn't tested any other charge. The valence-band top is the perfect cell's highest level, moved by r²SCAN's step from its k-point to the true top, and the gap of 3.5 eV is HSE06's by our DFT code. These values leave out spin–orbit coupling, which narrows the ground state's gap by 0.04 eV.", "The study in r²SCAN has these doubts. A charge more negative than −1 would be unusual for this defect, and isn't counted. Its last electrons may be trapped on the host's atoms beside it. H is bonded at −1 as it is at +1, so it isn't a hydride there, and the two electrons are on the host. By this method an electron also traps itself in the perfect crystal, by 0.83 eV, so no more than the rest of its depth binds it to the defect. Whether a charge more negative than −1 is stable isn't known, since that turns on an energy that this method can't give. The hybrid ran only on its structures, so a level beside a charge of −2 isn't settled here either.", "As the Fermi level rises through the gap, the defect's charge seems to go from +1 to 0, then −1, then −2. (+1/0) lies 2.41 eV above the valence-band top and 1.13 eV below the conduction-band bottom. (0/−1) lies 2.59 eV above the valence-band top and 0.94 eV below the conduction-band bottom. (−1/−2) isn't settled, and came out 3.00 eV above the valence-band top and 0.53 eV below the conduction-band bottom.", "Counting from the valence-band top, the study from r²SCAN's energies, in the same gap, has (+1/0) at 2.31 eV; (0/−1) unsettled at 2.69 eV; (−1/−2) at 3.15 eV. That study's energy at a charge of 0 isn't plain r²SCAN's, whose self-interaction tends to spread a carrier. The trapped electron's energy is taken from its orbital, as calculated in the same structure without that carrier. Not all of that study's levels are settled.", "At a charge of +1, it has 1 O at 1.02 Å. At a charge of 0, with one unpaired electron and 68% of the atoms' spin on one Pt, it has 1 O at 1.01 Å. At a charge of −1, it has 1 O at 1.01 Å, and one O atom has moved 1.0 Å away from it. At a charge of −2, with one unpaired electron and 65% of the atoms' spin on one Pt, it has 1 O at 1.01 Å, and one O atom has moved 1.0 Å away from it.", "At a charge of −2, HSE06 leaves a force of 0.7 eV/Å, net of any in the perfect cell, on an atom, so that state might gain up to some tenths of an eV by relaxing. With self-interaction taken out, the study in r²SCAN traps an electron 1.23 eV from the conduction-band bottom, at a charge of 0. Methods can differ by half an eV or more on such a carrier, even on one structure.", "At a charge of −3 at least one starting structure didn't settle, or rearranged the whole cell, and is left out.", "The charge 0 is stable by only 0.09 eV, which is within this method's error, so it may not be stable at all. In the study in r²SCAN, the last electron at a charge of −1 is bound hardly more deeply, if at all, than one that traps itself in the perfect crystal, which gains 0.83 eV with its self-interaction avoided. So it may belong or pass to the host, and that charge may not be stable. In such a compound of Pt, HSE06's gap may be too wide as well as too narrow, and the levels' depths err with it."], "on_the_method": {"known_error": "This sort of defect wasn't checked systematically, but donors' levels deeper than 0.1 eV were 0.3 eV from measured ones on average, and anion vacancies' 0.5 eV."}}, "run_times": {"this_property": ["Our DFT code, r²SCAN single point (27 atoms, 36 k-points): 47 s on 4 vCPUs (Intel Xeon).", "Our DFT code, HSE06 single point with band energies (27 atoms, 36 k-points, bands at 4 k-points): 3.2 min on 16 vCPUs (AMD EPYC).", "Our DFT code, r²SCAN single point with band energies (27 atoms, 48 k-points, bands at 4 k-points): 47 s on 4 vCPUs (Intel Xeon).", "Our DFT code, r²SCAN DFPT Γ-point phonons, permittivity and Born charges with their ground state (27 atoms, 36 k-points, further k-points of its own for the field's response): 3.4 min on 16 vCPUs (Intel Xeon).", "pydefect, finite-size charge corrections, 29 runs: 2 to 3 s each on 4 vCPUs, summing to 59 s.", "Its runs, timed or not, include those on the perfect crystal, and the semilocal search for the defect's structures."]}}